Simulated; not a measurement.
{"formula": "Ba2FeTeO6", "space_group": "C2/m", "property": "magnetic ordering temperature, exchange couplings and magnons", "method": {"name": "r²SCAN+U (U = 2.5 eV on Fe) fit to collinear orders' energies, with a classical Monte Carlo", "program": "The DFT code and UppASD 6.0.2", "known_error": "On oxides and fluorides with a U it was mostly too low, and came within a quarter of the measured ordering temperature for 7 of 9 in our first test but only 1 of 11 in a second, where it gave 0.1 to 2 times the measured one, and it was far too high for a ferromagnetic iodide."}, "notes": ["The couplings are from the energies of collinear orders, with the relaxed crystal held. 26 runs were made, in cells of up to 80 atoms. The k-meshes have 8 to 16 points.", "The magnons are from linear spin-wave theory without anisotropy.", "The Curie–Weiss temperature is much rougher than an ordering temperature, and can have the wrong sign where couplings compete.", "A coupling's neighbours are the number of such pairs that an atom of its first site has, on average.", "With the same couplings, quantum spins S would have mean-field and Curie–Weiss temperatures (S + 1)/S times as large as these classical ones.", "With a U the couplings and magnons may still be too strong. Classical spins order too low, which can hide that in the temperature.", "The values leave out spin–orbit coupling.", "The remaining notes are on the crystal's structure and ground state.", "In our tests on oxides, the gap in r²SCAN with a U missed measured ones by 0.5 eV on average, and was about as often too wide as too narrow.", "r²SCAN+U can choose the wrong magnetic order, or give one to a crystal that really has none.", "With a U, an order of the d orbitals can distort a crystal far more than it really does."], "structure": {"cell": {"a": 10.162, "b": 5.891, "c": 10.12, "beta": 108.84}, "sites": [["Ba", "4i", 0.1277, 0, 0.386], ["Ba", "4i", 0.2867, 0, 0.8457], ["Fe", "4i", 0.4003, 0, 0.2103], ["Te", "2a", 0, 0, 0], ["Te", "2d", 0, 0.5, 0.5], ["O", "4i", 0.1833, 0, 0.1348], ["O", "4i", 0.3867, 0, 0.6218], ["O", "8j", 0.0557, 0.2316, 0.893], ["O", "8j", 0.1158, 0.2713, 0.6197]], "relaxed_in": "r²SCAN+U (U = 2.5 eV on Fe)", "starting_structure": "a calculated one from the Alexandria database"}, "values": {"neel_temperature_K": 16, "mean_field_temperature_K": 33, "curie_weiss_temperature_K": -51, "model_keeps_the_order": true, "magnon_bandwidth_meV": 5.5, "fastest_magnon_speed_km_per_s": 3.2, "slowest_magnon_speed_km_per_s": 1.0, "mean_spins_with_what_they_induce_μB": {"Fe": 4.0}, "chief_couplings": [{"pair": "Fe–Fe", "distance_Å": 5.27, "neighbours": 1, "spins": "opposed", "J_meV": -3.5}, {"pair": "Fe–Fe", "distance_Å": 5.27, "neighbours": 2, "spins": "half opposed", "J_meV": -0.8}, {"pair": "Fe–Fe", "distance_Å": 5.55, "neighbours": 1, "spins": "opposed", "J_meV": -0.52}, {"pair": "Fe–Fe", "distance_Å": 5.87, "neighbours": 4, "spins": "half opposed", "J_meV": -1.2}, {"pair": "Fe–Fe", "distance_Å": 5.89, "neighbours": 2, "spins": "opposed", "J_meV": -1.84}, {"pair": "Fe–Fe", "distance_Å": 7.87, "neighbours": 1, "spins": "parallel", "J_meV": 0.47}, {"pair": "Fe–Fe", "distance_Å": 7.91, "neighbours": 1, "spins": "parallel", "J_meV": 0.35}, {"pair": "Fe–Fe", "distance_Å": 8.0, "neighbours": 1, "spins": "parallel", "J_meV": -0.01}, {"pair": "Fe–Fe", "distance_Å": 8.09, "neighbours": 1, "spins": "parallel", "J_meV": 0.01}, {"pair": "Fe–Fe", "distance_Å": 8.16, "neighbours": 1, "spins": "parallel", "J_meV": 0.01}]}, "ground_state": {"method": "r²SCAN+U", "program": "dft", "energy_above_hull_meV_per_atom": 37, "magnetic_order": "antiferromagnetic"}, "notes_on_the_results": {"notes": ["They are fitted to E = −Σ J e·e over pairs of unit vectors, so a positive J favours parallel spins. There are 14 couplings, out to 8.2 Å, which take in those of longer bonds. Of the couplings, 2 are too small to tell from none, and taken as none. The fit has no separate term for 2 bonds within that reach, the shortest at 7.91 Å, so their couplings are either missing or taken in by others. The fit misses the energies by 0.00 meV per spin, where those energies span 11 meV per spin.", "All of one atom's couplings add up to: Fe +8.52 meV. In such a sum each counts as positive where it favours this order. In the model, parallel spins lie 11 meV per spin above this order, with the structure held.", "In the model this order is stable against every small turn, so no spiral, canting or other order lies lower.", "The remaining notes are on the crystal's structure and ground state.", "The crystal's relaxation began in space group R-3m with 20 atoms in the primitive cell, and didn't keep that symmetry."]}, "run_times": {"this_property": ["r²SCAN+U single point, 26 runs (spin-polarised): from 13 s (40 atoms, 16 k-points) to 71 s (80 atoms, 12 k-points) on 16 vCPUs, summing to 17 min.", "UppASD, classical Heisenberg Monte Carlo temperature scan with the model's ground state and spin waves (4 spins and 30 couplings per cell, supercells of some thousands of spins): 17 s on 16 vCPUs (AMD EPYC).", "Together these used 4.7 vCPU-hours."]}}